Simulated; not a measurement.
{"formula": "VRu3P2", "space_group": "Pmc2_1", "property": "orbital make-up of the electronic states", "method": {"name": "r²SCAN, with Löwdin's projections of the states", "program": "our DFT code", "known_error": "In our tests on 61 crystals, our DFT code and VASP agreed within 0.05 eV on a centre and 1 point on a share nine times in ten, but another choice of orbitals often changes a share by 10 to 60% of itself, and typically moves a centre by 0.1 eV, or by 0.3 for an early metal's d and 0.7 for a metal's p."}, "notes": ["Our DFT code projects the states on free atoms' orbitals, made orthogonal by Löwdin's method, and our own script averages over energy, so counts and shares are approximate.", "A shell's centre is the mean energy of the middle 80% of its filled states, over all its element's atoms, and its marks are the means around their 10% and 90% points. Its count includes its share of the bonds, so a formally empty shell has one too.", "Energies are from the Fermi level, and states are counted down to −12 eV, or −17 for V 3d and P 3p. A shell may have gaps between its marks, so its centre is a mean and needn't be a level. Weight in a distant band can pull a mark far out, and the centre too.", "Densities of states are of both spins, and are converged to about 5%, except beside narrow peaks and in dips. Those at the Fermi level are averaged over about 0.1 eV, so beside a steep edge they take in its tail.", "The rest of the states lies in shells that aren't named, such as most elements' outer s, or in no orbital, as between the atoms. Most metals' empty p shells aren't projected on, so their neighbours' counts and shares take in part of that weight.", "The remaining notes are on the crystal's structure and ground state.", "r²SCAN can give a metal moments that are too large, or that the real one lacks, and can choose the wrong order."], "structure": {"cell": {"a": 3.795, "b": 6.778, "c": 6.113}, "sites": [["V", "2a", 0, 0.0857, 0], ["Ru", "2a", 0, 0.3188, 0.3756], ["Ru", "2b", 0.5, 0.1878, 0.6694], ["Ru", "2b", 0.5, 0.4057, 0.0533], ["P", "2a", 0, 0.3684, 0.7546], ["P", "2b", 0.5, 0.1324, 0.2863]], "relaxed_in": "r²SCAN", "starting_structure": "a calculated one from the Alexandria database"}, "values": {"filled_shells": {"V 3d": {"electrons_per_atom": 3.9, "centre_eV": -1.95, "lower_mark_eV": -5.4, "upper_mark_eV": -0.5}, "Ru 4d": {"electrons_per_atom": 7.2, "centre_eV": -3.11, "lower_mark_eV": -6.2, "upper_mark_eV": -0.9}, "P 3p": {"electrons_per_atom": 3.4, "centre_eV": -5.63, "lower_mark_eV": -7.3, "upper_mark_eV": -2.3}}, "states_at_the_fermi_level_per_eV_per_atom": 0.26, "mean_states_per_eV_per_atom_in_ranges_from_the_fermi_level": {"−1.5 to 0 eV": 0.81, "−0.3 to 0 eV": 0.26, "0 to 0.3 eV": 0.39, "0 to 1.5 eV": 0.72}, "shares_at_the_fermi_level_percent": {"Ru 4d": 69, "V 3d": 22, "P 3p": 5, "the rest": 5}, "states_at_the_fermi_level_per_eV_per_atom_of_its_element": {"V 3d": 0.34, "Ru 4d": 0.36, "P 3p": 0.036}}, "ground_state": {"method": "r²SCAN", "program": "our DFT code", "energy_above_hull_meV_per_atom": 0, "magnetic_order": "antiferromagnetic"}, "notes_on_the_results": {"notes": ["Within 1.5 eV of the Fermi level the density of states, per eV and atom and averaged over about 0.1 eV, is highest (1.10) at −0.75 eV. Within 1.5 eV of the Fermi level it is lowest (0.23) at −0.10 eV."]}, "run_times": {"this_property": ["Our DFT code, r²SCAN single point with density of states (12 atoms, 324 k-points, 1,870-point k-mesh for the density of states, spin-polarised): 2.2 min on 16 vCPUs (AMD EPYC)."]}}